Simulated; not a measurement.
{"formula": "TlBeMnTe3", "space_group": "Cmcm", "property": "orbital make-up of the electronic states", "method": {"name": "r²SCAN+rVV10, with Löwdin's projections of the states", "program": "our DFT code", "known_error": "In our tests on 61 crystals, our DFT code and VASP agreed within 0.05 eV on a centre and 1 point on a share nine times in ten, but another choice of orbitals often changes a share by 10 to 60% of itself, and typically moves a centre by 0.1 eV, or by 0.3 for an early metal's d and 0.7 for a metal's p."}, "notes": ["Our DFT code projects the states on free atoms' orbitals, made orthogonal by Löwdin's method, and our own script averages over energy, so counts and shares are approximate.", "A shell's centre is the mean energy of the middle 80% of its filled states, over all its element's atoms, and its marks are the means around their 10% and 90% points. Its count includes its share of the bonds, so a formally empty shell has one too.", "Energies are from the Fermi level, and states are counted down to −12 eV, or −17 for Tl 6s, Tl 6p, Te 5s and Te 5p. A shell may have gaps between its marks, so its centre is a mean and needn't be a level. Weight in a distant band can pull a mark far out, and the centre too.", "Densities of states are of both spins, and are converged to about 5%, except beside narrow peaks and in dips. Those at the Fermi level are averaged over about 0.1 eV, so beside a steep edge they take in its tail.", "The rest of the states lies in shells that aren't named, such as most elements' outer s, or in no orbital, as between the atoms. Most metals' empty p shells aren't projected on, so their neighbours' counts and shares take in part of that weight.", "These states are calculated without spin–orbit coupling, which would split Te 5p and Tl 6p.", "The remaining notes are on the crystal's structure and ground state.", "r²SCAN+rVV10 can give a metal moments that are too large, or that the real one lacks, and can choose the wrong order."], "structure": {"cell": {"a": 4.01, "b": 14.778, "c": 10.821}, "sites": [["Tl", "4c", 0, 0.2511, 0.25], ["Be", "4c", 0, 0.5398, 0.25], ["Mn", "4a", 0, 0, 0], ["Te", "4c", 0, 0.94, 0.25], ["Te", "8f", 0, 0.3741, 0.5566]], "relaxed_in": "r²SCAN+rVV10", "starting_structure": "a calculated one from the Open Quantum Materials Database"}, "values": {"filled_shells": {"Tl 6s": {"electrons_per_atom": 1.9, "centre_eV": -5.06, "lower_mark_eV": -6.4, "upper_mark_eV": -1.6}, "Tl 6p": {"electrons_per_atom": 1.1, "centre_eV": null, "lower_mark_eV": null, "upper_mark_eV": -0.9}, "Mn 3d": {"electrons_per_atom": 5.4, "centre_eV": -3.46, "lower_mark_eV": -4.4, "upper_mark_eV": -1.8}, "Te 5s": {"electrons_per_atom": 1.7, "centre_eV": -11.09, "lower_mark_eV": -12.0, "upper_mark_eV": -7.2}, "Te 5p": {"electrons_per_atom": 4.4, "centre_eV": -2.6, "lower_mark_eV": -5.0, "upper_mark_eV": -0.7}}, "states_at_the_fermi_level_per_eV_per_atom": 0.35, "mean_states_per_eV_per_atom_in_ranges_from_the_fermi_level": {"−1.5 to 0 eV": 0.49, "−0.3 to 0 eV": 0.42, "0 to 0.3 eV": 0.25, "0 to 1.5 eV": 0.16}, "shares_at_the_fermi_level_percent": {"Te 5p": 72, "Mn 3d": 12, "Tl 6p": 6, "Tl 6s": 4, "Te 5s": 1, "the rest": 5}, "states_at_the_fermi_level_per_eV_per_atom_of_its_element": {"Tl 6s": 0.078, "Tl 6p": 0.12, "Mn 3d": 0.26, "Te 5s": 0.01, "Te 5p": 0.51}}, "ground_state": {"method": "r²SCAN+rVV10", "program": "our DFT code", "energy_above_hull_meV_per_atom": 54, "magnetic_order": "ferromagnetic"}, "notes_on_the_results": {"notes": ["Part of Tl 6p lies far down, among the s bands, which pull its lower mark down to −11.4 eV, and can pull its centre too, which comes out at −4.35 eV, so neither is given as a value.", "Within 1.5 eV of the Fermi level the density of states, per eV and atom and averaged over about 0.1 eV, is highest (1.00) at the lower end of that range. Within 1.5 eV of the Fermi level it is lowest (0.004) at +1.10 eV."]}, "run_times": {"this_property": ["Our DFT code, r²SCAN+rVV10 single point with density of states (12 atoms, 324 k-points, 1,734-point k-mesh for the density of states, spin-polarised): 3.0 min on 16 vCPUs (Intel Xeon)."]}}